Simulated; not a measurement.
{"material": "amorphous La₀.₇B₀.₃O₁.₅ on GaN", "family": "amorphous insulators on GaN and silicon carbide", "design": {"channel": "GaN", "host": "La", "guest": "B", "share": 0.3, "nitrogen": 0}, "what": "one periodic stack of amorphous La₀.₇B₀.₃O₁.₅ and GaN(0001), with two interfaces", "formula": "Ga120La28B12H18N120O69", "method": "Quenched from the melt with the learned potential PET-MAD, and partly relaxed in r²SCAN with the channel's inner planes held. The barriers use this stack's line-up, HSE06 edges for the channel, and dielectric-dependent PBE0 edges for the vibrating glass. The channel is two mirrored halves, whose backs are capped with hydrogen and face each other across a gap.", "check_against_measurements": {"summary": "Barriers for holes were compared with 18 photoemission values from three groups, mostly of simple oxides on GaN. A change of insulator within one group's values was 0.63 eV off, against 1.03 eV for predicting no change, but among the metal oxides alone it was hardly better than predicting no change. Barriers for electrons failed the same check (1.6 eV off, no better than no change), and oxynitrides, the interface's own dipole and the other properties are unchecked.", "properties": {"barrier for holes": {"bar": "missed, with an error in a change of 0.63 eV, where 0.5 was allowed and predicting no change gives 1.03", "least_change_taken_as_resolved": "0.65 eV"}}, "failed": {"barrier for electrons": "an error in a change of 1.63 eV, against a bar of 0.50 and 1.60 for predicting no change"}}, "known_limit": "Against 12 measured cases on GaN and SiC, ten of this method's conduction edges were within about 0.8 eV, as often high as low. MgO's was about 3 eV too low, and that of an oxide of Al and Ti 1.5 eV too high. So a change in the barrier for electrons between insulators was no better than predicting none.", "caveats": ["By our own rule, a cell is partly crystallised if its cations' strongest Bragg peak is over half a perfect crystal's. Glassy ones have 0.15 to 0.4 of it, and some lie between.", "The hybrid's gaps of these glasses can miss those of real films by about 2 eV either way. Silica's is 9.9 eV against a measured 8.9 (Afanas'ev and Stesmans, 2000), and MgO's barriers on GaN are 2.3 eV for holes and 0.1 for electrons, against a measured 1.2 and 2.8 (Supardan and colleagues, 2019)."], "against_photoemission": "This very pair wasn't compared. In the check's La₂O₃ on GaN, the barrier for holes is 0.97 eV below one group's measured value. This design may miss by another amount.", "quench_ps": 13.8, "partly_crystallised": false, "strongest_bragg_peak_of_the_cations": 0.218, "barriers_ev": {"electrons": 2.474, "holes": 0.373}, "r2scan_gap_at_one_k_point_ev": 2.123, "largest_force_left_ev_angstrom": 0.319, "structure_from_learned_potential": {"lattice_angstrom": [[9.567, 5.524, 0.0], [-9.567, 5.524, 0.0], [0.0, 0.0, 46.305]], "sites_fractional": [["Ga", 0.9964, 0.5007, 0.6031], ["Ga", 0.1606, 0.8303, 0.6062], ["Ga", 0.9967, 0.9972, 0.6067], ["Ga", 0.1587, 0.3317, 0.6096], ["Ga", 0.3287, 0.6637, 0.6039], ["Ga", 0.3323, 0.1652, 0.61], ["Ga", 0.4933, 0.4954, 0.6072], ["Ga", 0.6648, 0.8306, 0.5958], ["Ga", 0.5001, 0.9915, 0.6046], ["Ga", 0.6636, 0.3298, 0.6085], ["Ga", 0.8307, 0.6645, 0.6038], ["Ga", 0.8319, 0.1697, 0.6052], ["N", 0.1653, 0.6676, 0.5912], ["N", 0.3319, 0.996, 0.5943], ["N", 0.1653, 0.1669, 0.5944], ["N", 0.3276, 0.4958, 0.5928], ["N", 0.4964, 0.8273, 0.5895], ["N", 0.4968, 0.3301, 0.5936], ["N", 0.6627, 0.6618, 0.5919], ["N", 0.8308, 0.0004, 0.5914], ["N", 0.6614, 0.1629, 0.5924], ["N", 0.8258, 0.4945, 0.591], ["N", 0.997, 0.8329, 0.5911], ["N", 0.9982, 0.3343, 0.5917], ["Ga", 0.1663, 0.6672, 0.5492], ["Ga", 0.3326, 0.0001, 0.5507], ["Ga", 0.1677, 0.1678, 0.5514], ["Ga", 0.3321, 0.4983, 0.5504], ["Ga", 0.4976, 0.8329, 0.5476], ["Ga", 0.4995, 0.332, 0.551], ["Ga", 0.666, 0.6631, 0.5486], ["Ga", 0.836, 0.0028, 0.5487], ["Ga", 0.6663, 0.1672, 0.5501], ["Ga", 0.8316, 0.498, 0.5494], ["Ga", 0.0001, 0.8338, 0.5494], ["Ga", 0.0011, 0.3338, 0.5497], ["N", 0.0, 0.5, 0.536], ["N", 0.1667, 0.8333, 0.536], ["N", 0.0, 0.0, 0.536], ["N", 0.1667, 0.3333, 0.536], ["N", 0.3333, 0.6667, 0.536], ["N", 0.3333, 0.1667, 0.536], ["N", 0.5, 0.5, 0.536], ["N", 0.6667, 0.8333, 0.536], ["N", 0.5, 0.0, 0.536], ["N", 0.6667, 0.3333, 0.536], ["N", 0.8333, 0.6667, 0.536], ["N", 0.8333, 0.1667, 0.536], ["Ga", 0.0, 0.5, 0.4938], ["Ga", 0.1667, 0.8333, 0.4938], ["Ga", 0.0, 0.0, 0.4938], ["Ga", 0.1667, 0.3333, 0.4938], ["Ga", 0.3333, 0.6667, 0.4938], ["Ga", 0.3333, 0.1667, 0.4938], ["Ga", 0.5, 0.5, 0.4938], ["Ga", 0.6667, 0.8333, 0.4938], ["Ga", 0.5, 0.0, 0.4938], ["Ga", 0.6667, 0.3333, 0.4938], ["Ga", 0.8333, 0.6667, 0.4938], ["Ga", 0.8333, 0.1667, 0.4938], ["N", 0.1667, 0.6667, 0.4799], ["N", 0.3333, 1.0, 0.4799], ["N", 0.1667, 0.1667, 0.4799], ["N", 0.3333, 0.5, 0.4799], ["N", 0.5, 0.8333, 0.4799], ["N", 0.5, 0.3333, 0.4799], ["N", 0.6667, 0.6667, 0.4799], ["N", 0.8333, 1.0, 0.4799], ["N", 0.6667, 0.1667, 0.4799], ["N", 0.8333, 0.5, 0.4799], ["N", 0.0, 0.8333, 0.4799], ["N", 1.0, 0.3333, 0.4799], ["Ga", 0.1667, 0.6667, 0.4377], ["Ga", 0.3333, 1.0, 0.4377], ["Ga", 0.1667, 0.1667, 0.4377], ["Ga", 0.3333, 0.5, 0.4377], ["Ga", 0.5, 0.8333, 0.4377], ["Ga", 0.5, 0.3333, 0.4377], ["Ga", 0.6667, 0.6667, 0.4377], ["Ga", 0.8333, 1.0, 0.4377], ["Ga", 0.6667, 0.1667, 0.4377], ["Ga", 0.8333, 0.5, 0.4377], ["Ga", 0.0, 0.8333, 0.4377], ["Ga", 1.0, 0.3333, 0.4377], ["N", 0.0, 0.5, 0.4238], ["N", 0.1667, 0.8333, 0.4238], ["N", 0.0, 0.0, 0.4238], ["N", 0.1667, 0.3333, 0.4238], ["N", 0.3333, 0.6667, 0.4238], ["N", 0.3333, 0.1667, 0.4238], ["N", 0.5, 0.5, 0.4238], ["N", 0.6667, 0.8333, 0.4238], ["N", 0.5, 0.0, 0.4238], ["N", 0.6667, 0.3333, 0.4238], ["N", 0.8333, 0.6667, 0.4238], ["N", 0.8333, 0.1667, 0.4238], ["Ga", 0.0, 0.5, 0.3816], ["Ga", 0.1667, 0.8333, 0.3816], ["Ga", 0.0, 0.0, 0.3816], ["Ga", 0.1667, 0.3333, 0.3816], ["Ga", 0.3333, 0.6667, 0.3816], ["Ga", 0.3333, 0.1667, 0.3816], ["Ga", 0.5, 0.5, 0.3816], ["Ga", 0.6667, 0.8333, 0.3816], ["Ga", 0.5, 0.0, 0.3816], ["Ga", 0.6667, 0.3333, 0.3816], ["Ga", 0.8333, 0.6667, 0.3816], ["Ga", 0.8333, 0.1667, 0.3816], ["N", 0.1667, 0.6667, 0.3678], ["N", 0.3333, 1.0, 0.3678], ["N", 0.1667, 0.1667, 0.3678], ["N", 0.3333, 0.5, 0.3678], ["N", 0.5, 0.8333, 0.3678], ["N", 0.5, 0.3333, 0.3678], ["N", 0.6667, 0.6667, 0.3678], ["N", 0.8333, 1.0, 0.3678], ["N", 0.6667, 0.1667, 0.3678], ["N", 0.8333, 0.5, 0.3678], ["N", 0.0, 0.8333, 0.3678], ["N", 1.0, 0.3333, 0.3678], ["H", 0.3333, 1.0, 0.3457], ["H", 0.1667, 0.1667, 0.3457], ["H", 0.3333, 0.5, 0.3457], ["H", 0.5, 0.8333, 0.3457], ["H", 0.6667, 0.6667, 0.3457], ["H", 0.6667, 0.1667, 0.3457], ["H", 0.8333, 0.5, 0.3457], ["H", 0.0, 0.8333, 0.3457], ["H", 1.0, 0.3333, 0.3457], ["Ga", 0.9971, 0.5021, 0.0014], ["Ga", 0.172, 0.8322, 0.9984], ["Ga", 1.0, 0.9976, 0.0075], ["Ga", 0.172, 0.3324, 0.0015], ["Ga", 0.3253, 0.6542, 0.0017], ["Ga", 0.3381, 0.1625, 0.0006], ["Ga", 0.499, 0.4952, 0.0038], ["Ga", 0.6624, 0.8297, 0.9978], ["Ga", 0.5097, 0.0068, 0.9974], ["Ga", 0.6722, 0.3347, 0.0012], ["Ga", 0.8329, 0.6665, 0.9991], ["Ga", 0.844, 0.1733, 0.9972], ["N", 0.1638, 0.6653, 0.0147], ["N", 0.3389, 0.9988, 0.0129], ["N", 0.1694, 0.1633, 0.0146], ["N", 0.334, 0.495, 0.0164], ["N", 0.4963, 0.8311, 0.0121], ["N", 0.5032, 0.3289, 0.015], ["N", 0.666, 0.6666, 0.0135], ["N", 0.8319, 0.9991, 0.0126], ["N", 0.6762, 0.1685, 0.0131], ["N", 0.8329, 0.5032, 0.0151], ["N", 0.0029, 0.8317, 0.0134], ["N", 0.0067, 0.3373, 0.0133], ["Ga", 0.1661, 0.6666, 0.0564], ["Ga", 0.3344, 0.9994, 0.0555], ["Ga", 0.1687, 0.1678, 0.0573], ["Ga", 0.3333, 0.4999, 0.0576], ["Ga", 0.4994, 0.8335, 0.0551], ["Ga", 0.5009, 0.3325, 0.0569], ["Ga", 0.6672, 0.6675, 0.056], ["Ga", 0.8309, 0.0, 0.0562], ["Ga", 0.6676, 0.1664, 0.0556], ["Ga", 0.8332, 0.5004, 0.0566], ["Ga", 0.0007, 0.8309, 0.0565], ["Ga", 0.0005, 0.3338, 0.056], ["N", 0.0, 0.5, 0.0699], ["N", 0.1667, 0.8333, 0.0699], ["N", 0.0, 0.0, 0.0699], ["N", 0.1667, 0.3333, 0.0699], ["N", 0.3333, 0.6667, 0.0699], ["N", 0.3333, 0.1667, 0.0699], ["N", 0.5, 0.5, 0.0699], ["N", 0.6667, 0.8333, 0.0699], ["N", 0.5, 0.0, 0.0699], ["N", 0.6667, 0.3333, 0.0699], ["N", 0.8333, 0.6667, 0.0699], ["N", 0.8333, 0.1667, 0.0699], ["Ga", 0.0, 0.5, 0.1122], ["Ga", 0.1667, 0.8333, 0.1122], ["Ga", 0.0, 0.0, 0.1122], ["Ga", 0.1667, 0.3333, 0.1122], ["Ga", 0.3333, 0.6667, 0.1122], ["Ga", 0.3333, 0.1667, 0.1122], ["Ga", 0.5, 0.5, 0.1122], ["Ga", 0.6667, 0.8333, 0.1122], ["Ga", 0.5, 0.0, 0.1122], ["Ga", 0.6667, 0.3333, 0.1122], ["Ga", 0.8333, 0.6667, 0.1122], ["Ga", 0.8333, 0.1667, 0.1122], ["N", 0.1667, 0.6667, 0.126], ["N", 0.3333, 1.0, 0.126], ["N", 0.1667, 0.1667, 0.126], ["N", 0.3333, 0.5, 0.126], ["N", 0.5, 0.8333, 0.126], ["N", 0.5, 0.3333, 0.126], ["N", 0.6667, 0.6667, 0.126], ["N", 0.8333, 1.0, 0.126], ["N", 0.6667, 0.1667, 0.126], ["N", 0.8333, 0.5, 0.126], ["N", 0.0, 0.8333, 0.126], ["N", 1.0, 0.3333, 0.126], ["Ga", 0.1667, 0.6667, 0.1683], ["Ga", 0.3333, 1.0, 0.1683], ["Ga", 0.1667, 0.1667, 0.1683], ["Ga", 0.3333, 0.5, 0.1683], ["Ga", 0.5, 0.8333, 0.1683], ["Ga", 0.5, 0.3333, 0.1683], ["Ga", 0.6667, 0.6667, 0.1683], ["Ga", 0.8333, 1.0, 0.1683], ["Ga", 0.6667, 0.1667, 0.1683], ["Ga", 0.8333, 0.5, 0.1683], ["Ga", 0.0, 0.8333, 0.1683], ["Ga", 1.0, 0.3333, 0.1683], ["N", 0.0, 0.5, 0.1821], ["N", 0.1667, 0.8333, 0.1821], ["N", 0.0, 0.0, 0.1821], ["N", 0.1667, 0.3333, 0.1821], ["N", 0.3333, 0.6667, 0.1821], ["N", 0.3333, 0.1667, 0.1821], ["N", 0.5, 0.5, 0.1821], ["N", 0.6667, 0.8333, 0.1821], ["N", 0.5, 0.0, 0.1821], ["N", 0.6667, 0.3333, 0.1821], ["N", 0.8333, 0.6667, 0.1821], ["N", 0.8333, 0.1667, 0.1821], ["Ga", 0.0, 0.5, 0.2244], ["Ga", 0.1667, 0.8333, 0.2244], ["Ga", 0.0, 0.0, 0.2244], ["Ga", 0.1667, 0.3333, 0.2244], ["Ga", 0.3333, 0.6667, 0.2244], ["Ga", 0.3333, 0.1667, 0.2244], ["Ga", 0.5, 0.5, 0.2244], ["Ga", 0.6667, 0.8333, 0.2244], ["Ga", 0.5, 0.0, 0.2244], ["Ga", 0.6667, 0.3333, 0.2244], ["Ga", 0.8333, 0.6667, 0.2244], ["Ga", 0.8333, 0.1667, 0.2244], ["N", 0.1667, 0.6667, 0.2382], ["N", 0.3333, 1.0, 0.2382], ["N", 0.1667, 0.1667, 0.2382], ["N", 0.3333, 0.5, 0.2382], ["N", 0.5, 0.8333, 0.2382], ["N", 0.5, 0.3333, 0.2382], ["N", 0.6667, 0.6667, 0.2382], ["N", 0.8333, 1.0, 0.2382], ["N", 0.6667, 0.1667, 0.2382], ["N", 0.8333, 0.5, 0.2382], ["N", 0.0, 0.8333, 0.2382], ["N", 1.0, 0.3333, 0.2382], ["H", 0.3333, 1.0, 0.2602], ["H", 0.1667, 0.1667, 0.2602], ["H", 0.3333, 0.5, 0.2602], ["H", 0.5, 0.8333, 0.2602], ["H", 0.6667, 0.6667, 0.2602], ["H", 0.6667, 0.1667, 0.2602], ["H", 0.8333, 0.5, 0.2602], ["H", 0.0, 0.8333, 0.2602], ["H", 1.0, 0.3333, 0.2602], ["O", 0.8754, 0.8265, 0.7571], ["O", 0.1812, 0.343, 0.7663], ["B", 0.0673, 0.357, 0.775], ["La", 0.5013, 0.1062, 0.6775], ["O", 0.0166, 0.7191, 0.7635], ["B", 0.2043, 0.1825, 0.8139], ["O", 0.5332, 0.0312, 0.9576], ["La", 0.2971, 0.7224, 0.8668], ["O", 0.5159, 0.8432, 0.8422], ["O", 0.0963, 0.1807, 0.8293], ["O", 0.5756, 0.464, 0.7788], ["La", 0.9337, 0.3639, 0.6765], ["O", 0.9399, 0.2773, 0.7617], ["O", 0.3532, 0.6981, 0.6436], ["O", 0.3385, 0.2952, 0.8168], ["O", 0.4581, 0.4502, 0.9642], ["O", 0.498, 0.5097, 0.6464], ["O", 0.4721, 0.9617, 0.7827], ["O", 0.2102, 0.3091, 0.9622], ["La", 0.6501, 0.7675, 0.8672], ["O", 0.1763, 0.6419, 0.9112], ["O", 0.5128, 0.3946, 0.9045], ["O", 0.7617, 0.1636, 0.8449], ["O", 0.1445, 0.3573, 0.6484], ["O", 0.1859, 0.0642, 0.8003], ["B", 0.6321, 0.3853, 0.7902], ["O", 0.3646, 0.9699, 0.8987], ["B", 0.9641, 0.7839, 0.7479], ["La", 0.3956, 0.0746, 0.8216], ["La", 0.7515, 0.6772, 0.8], ["O", 0.2799, 0.5996, 0.9641], ["O", 0.5689, 0.7224, 0.782], ["O", 0.5569, 0.2705, 0.7145], ["B", 0.6794, 0.1683, 0.8667], ["O", 0.8506, 0.6508, 0.6437], ["O", 0.5269, 0.9442, 0.6439], ["O", 0.1421, 0.3309, 0.891], ["La", 0.1082, 0.4225, 0.9327], ["La", 0.0691, 0.6551, 0.8094], ["O", 0.7916, 0.6663, 0.8958], ["O", 0.0093, 0.5298, 0.8536], ["La", 0.6739, 0.9718, 0.8076], ["La", 0.691, 0.1689, 0.7465], ["O", 0.102, 0.792, 0.6455], ["B", 0.9815, 0.6636, 0.6458], ["B", 0.8234, 0.4197, 0.9469], ["O", 0.5657, 0.2448, 0.783], ["O", 0.8416, 0.1777, 0.6441], ["La", 0.7706, 0.022, 0.9267], ["La", 0.7665, 0.4982, 0.8626], ["La", 0.0092, 0.9449, 0.8543], ["La", 0.6273, 0.6146, 0.932], ["La", 0.3564, 0.5331, 0.7988], ["La", 0.6196, 0.7685, 0.7341], ["La", 0.3562, 0.3648, 0.8685], ["La", 0.3237, 0.5095, 0.6779], ["B", 0.466, 0.8102, 0.6563], ["O", 0.0013, 0.7998, 0.7177], ["La", 0.4055, 0.3011, 0.7443], ["O", 0.6526, 0.8254, 0.9583], ["B", 0.4023, 0.8368, 0.7678], ["O", 0.9937, 0.5442, 0.6427], ["O", 0.4714, 0.5001, 0.7148], ["O", 0.2056, 0.1377, 0.7245], ["O", 0.0859, 0.4398, 0.7987], ["O", 0.4918, 0.7238, 0.9042], ["O", 0.8815, 0.5682, 0.6987], ["O", 0.4399, 0.8336, 0.7392], ["O", 0.2412, 0.8498, 0.8341], ["O", 0.9533, 0.4886, 0.9613], ["O", 0.9195, 0.7171, 0.8346], ["B", 0.2596, 0.9874, 0.887], ["O", 0.7681, 0.707, 0.7004], ["O", 0.8567, 0.9581, 0.8889], ["O", 0.1821, 0.825, 0.9595], ["O", 0.2867, 0.1021, 0.8695], ["O", 0.2884, 0.5238, 0.845], ["O", 0.8273, 0.4288, 0.9178], ["O", 0.9657, 0.9793, 0.6452], ["O", 0.5948, 0.2263, 0.8622], ["O", 0.5235, 0.791, 0.6807], ["O", 0.7338, 0.1532, 0.6996], ["La", 0.002, 0.0904, 0.7497], ["O", 0.6636, 0.3174, 0.6483], ["La", 0.0178, 0.3306, 0.8495], ["La", 0.6369, 0.4764, 0.679], ["O", 0.3351, 0.1448, 0.6495], ["O", 0.292, 0.929, 0.6966], ["O", 0.5921, 0.5553, 0.8445], ["O", 0.752, 0.453, 0.8063], ["La", 0.3797, 0.8043, 0.9384], ["B", 0.3401, 0.3201, 0.9604], ["B", 0.878, 0.6864, 0.7043], ["O", 0.3528, 0.2025, 0.9603], ["O", 0.6857, 0.1272, 0.8948], ["O", 0.942, 0.0411, 0.7038], ["O", 0.8274, 0.6726, 0.9599], ["O", 0.1435, 0.5243, 0.7009], ["La", 0.5355, 0.2033, 0.9196], ["O", 0.7989, 0.8818, 0.826], ["La", 0.1931, 0.7283, 0.7221], ["O", 0.6966, 0.3495, 0.9611], ["La", 0.135, 0.0117, 0.6808], ["La", 0.0039, 0.7066, 0.9251], ["La", 0.785, 0.9829, 0.6703], ["O", 0.1225, 0.8906, 0.892], ["O", 0.2871, 0.7173, 0.778], ["O", 0.7407, 0.9943, 0.7559], ["O", 0.8956, 0.1958, 0.9588]]}, "structure_after_r2scan": {"lattice_angstrom": [[9.567, 5.524, 0.0], [-9.567, 5.524, 0.0], [0.0, 0.0, 46.305]], "sites_fractional": [["Ga", 0.9977, 0.5011, 0.6049], ["Ga", 0.1632, 0.8314, 0.6068], ["Ga", 0.9988, 0.9986, 0.6067], ["Ga", 0.1644, 0.3343, 0.6096], ["Ga", 0.3316, 0.6666, 0.6042], ["Ga", 0.3359, 0.1687, 0.6086], ["Ga", 0.4989, 0.4991, 0.6079], ["Ga", 0.667, 0.8327, 0.5963], ["Ga", 0.5019, 0.9954, 0.6049], ["Ga", 0.6654, 0.3346, 0.6088], ["Ga", 0.8353, 0.667, 0.6039], ["Ga", 0.8338, 0.1719, 0.6051], ["N", 0.1663, 0.6675, 0.5916], ["N", 0.3332, 0.9969, 0.5938], ["N", 0.167, 0.1685, 0.5939], ["N", 0.3326, 0.4994, 0.5931], ["N", 0.4991, 0.8305, 0.5896], ["N", 0.4997, 0.3344, 0.5929], ["N", 0.6671, 0.665, 0.5917], ["N", 0.8331, 0.0026, 0.5913], ["N", 0.6635, 0.1665, 0.5925], ["N", 0.8297, 0.4966, 0.5911], ["N", 0.0008, 0.8353, 0.591], ["N", 0.0023, 0.3371, 0.5921], ["Ga", 0.166, 0.667, 0.5498], ["Ga", 0.3325, 0.9998, 0.5508], ["Ga", 0.1677, 0.1681, 0.5514], ["Ga", 0.3327, 0.4986, 0.5508], ["Ga", 0.4979, 0.8332, 0.548], ["Ga", 0.5001, 0.333, 0.551], ["Ga", 0.6664, 0.6634, 0.5489], ["Ga", 0.8362, 0.0029, 0.5489], ["Ga", 0.6663, 0.1678, 0.5504], ["Ga", 0.8323, 0.4981, 0.5498], ["Ga", 0.0007, 0.8341, 0.5497], ["Ga", 0.0018, 0.3348, 0.5502], ["N", 0.0, 0.5, 0.536], ["N", 0.1667, 0.8333, 0.536], ["N", 0.0, 0.0, 0.536], ["N", 0.1667, 0.3333, 0.536], ["N", 0.3333, 0.6667, 0.536], ["N", 0.3333, 0.1667, 0.536], ["N", 0.5, 0.5, 0.536], ["N", 0.6667, 0.8333, 0.536], ["N", 0.5, 0.0, 0.536], ["N", 0.6667, 0.3333, 0.536], ["N", 0.8333, 0.6667, 0.536], ["N", 0.8333, 0.1667, 0.536], ["Ga", 0.0, 0.5, 0.4938], ["Ga", 0.1667, 0.8333, 0.4938], ["Ga", 0.0, 0.0, 0.4938], ["Ga", 0.1667, 0.3333, 0.4938], ["Ga", 0.3333, 0.6667, 0.4938], ["Ga", 0.3333, 0.1667, 0.4938], ["Ga", 0.5, 0.5, 0.4938], ["Ga", 0.6667, 0.8333, 0.4938], ["Ga", 0.5, 0.0, 0.4938], ["Ga", 0.6667, 0.3333, 0.4938], ["Ga", 0.8333, 0.6667, 0.4938], ["Ga", 0.8333, 0.1667, 0.4938], ["N", 0.1667, 0.6667, 0.4799], ["N", 0.3333, 1.0, 0.4799], ["N", 0.1667, 0.1667, 0.4799], ["N", 0.3333, 0.5, 0.4799], ["N", 0.5, 0.8333, 0.4799], ["N", 0.5, 0.3333, 0.4799], ["N", 0.6667, 0.6667, 0.4799], ["N", 0.8333, 1.0, 0.4799], ["N", 0.6667, 0.1667, 0.4799], ["N", 0.8333, 0.5, 0.4799], ["N", 0.0, 0.8333, 0.4799], ["N", 1.0, 0.3333, 0.4799], ["Ga", 0.1667, 0.6667, 0.4377], ["Ga", 0.3333, 1.0, 0.4377], ["Ga", 0.1667, 0.1667, 0.4377], ["Ga", 0.3333, 0.5, 0.4377], ["Ga", 0.5, 0.8333, 0.4377], ["Ga", 0.5, 0.3333, 0.4377], ["Ga", 0.6667, 0.6667, 0.4377], ["Ga", 0.8333, 1.0, 0.4377], ["Ga", 0.6667, 0.1667, 0.4377], ["Ga", 0.8333, 0.5, 0.4377], ["Ga", 0.0, 0.8333, 0.4377], ["Ga", 1.0, 0.3333, 0.4377], ["N", 0.0, 0.5, 0.4238], ["N", 0.1667, 0.8333, 0.4238], ["N", 0.0, 0.0, 0.4238], ["N", 0.1667, 0.3333, 0.4238], ["N", 0.3333, 0.6667, 0.4238], ["N", 0.3333, 0.1667, 0.4238], ["N", 0.5, 0.5, 0.4238], ["N", 0.6667, 0.8333, 0.4238], ["N", 0.5, 0.0, 0.4238], ["N", 0.6667, 0.3333, 0.4238], ["N", 0.8333, 0.6667, 0.4238], ["N", 0.8333, 0.1667, 0.4238], ["Ga", 0.0, 0.5, 0.3816], ["Ga", 0.1667, 0.8333, 0.3816], ["Ga", 0.0, 0.0, 0.3816], ["Ga", 0.1667, 0.3333, 0.3816], ["Ga", 0.3333, 0.6667, 0.3816], ["Ga", 0.3333, 0.1667, 0.3816], ["Ga", 0.5, 0.5, 0.3816], ["Ga", 0.6667, 0.8333, 0.3816], ["Ga", 0.5, 0.0, 0.3816], ["Ga", 0.6667, 0.3333, 0.3816], ["Ga", 0.8333, 0.6667, 0.3816], ["Ga", 0.8333, 0.1667, 0.3816], ["N", 0.1667, 0.6667, 0.3678], ["N", 0.3333, 1.0, 0.3678], ["N", 0.1667, 0.1667, 0.3678], ["N", 0.3333, 0.5, 0.3678], ["N", 0.5, 0.8333, 0.3678], ["N", 0.5, 0.3333, 0.3678], ["N", 0.6667, 0.6667, 0.3678], ["N", 0.8333, 1.0, 0.3678], ["N", 0.6667, 0.1667, 0.3678], ["N", 0.8333, 0.5, 0.3678], ["N", 0.0, 0.8333, 0.3678], ["N", 1.0, 0.3333, 0.3678], ["H", 0.3333, 1.0, 0.3457], ["H", 0.1667, 0.1667, 0.3457], ["H", 0.3333, 0.5, 0.3457], ["H", 0.5, 0.8333, 0.3457], ["H", 0.6667, 0.6667, 0.3457], ["H", 0.6667, 0.1667, 0.3457], ["H", 0.8333, 0.5, 0.3457], ["H", 0.0, 0.8333, 0.3457], ["H", 1.0, 0.3333, 0.3457], ["Ga", 0.996, 0.5022, 0.0011], ["Ga", 0.1693, 0.8319, 0.998], ["Ga", 0.9994, 0.9984, 0.0069], ["Ga", 0.1721, 0.3334, 0.0009], ["Ga", 0.3248, 0.6545, 0.0011], ["Ga", 0.3376, 0.1628, 0.0002], ["Ga", 0.499, 0.4959, 0.0038], ["Ga", 0.662, 0.8305, 0.9981], ["Ga", 0.5092, 0.0069, 0.9969], ["Ga", 0.6705, 0.3343, 0.001], ["Ga", 0.8311, 0.666, 0.9987], ["Ga", 0.8428, 0.1729, 0.9971], ["N", 0.1628, 0.6655, 0.0146], ["N", 0.3376, 0.9989, 0.0127], ["N", 0.1692, 0.164, 0.0144], ["N", 0.3336, 0.4955, 0.0164], ["N", 0.4953, 0.8314, 0.0123], ["N", 0.5023, 0.3289, 0.0151], ["N", 0.6655, 0.6668, 0.0138], ["N", 0.8319, 0.9999, 0.013], ["N", 0.6752, 0.1685, 0.0132], ["N", 0.8317, 0.5028, 0.0151], ["N", 0.001, 0.8318, 0.0134], ["N", 0.0067, 0.3377, 0.0132], ["Ga", 0.166, 0.6666, 0.056], ["Ga", 0.3344, 0.9995, 0.0551], ["Ga", 0.1687, 0.1679, 0.0569], ["Ga", 0.3331, 0.5, 0.0573], ["Ga", 0.499, 0.8336, 0.0548], ["Ga", 0.5008, 0.3324, 0.0567], ["Ga", 0.6671, 0.6675, 0.0559], ["Ga", 0.8309, 0.0002, 0.056], ["Ga", 0.6675, 0.1663, 0.0553], ["Ga", 0.8329, 0.5004, 0.0564], ["Ga", 0.0004, 0.831, 0.0562], ["Ga", 0.0006, 0.334, 0.0556], ["N", 0.0, 0.5, 0.0699], ["N", 0.1667, 0.8333, 0.0699], ["N", 0.0, 0.0, 0.0699], ["N", 0.1667, 0.3333, 0.0699], ["N", 0.3333, 0.6667, 0.0699], ["N", 0.3333, 0.1667, 0.0699], ["N", 0.5, 0.5, 0.0699], ["N", 0.6667, 0.8333, 0.0699], ["N", 0.5, 0.0, 0.0699], ["N", 0.6667, 0.3333, 0.0699], ["N", 0.8333, 0.6667, 0.0699], ["N", 0.8333, 0.1667, 0.0699], ["Ga", 0.0, 0.5, 0.1122], ["Ga", 0.1667, 0.8333, 0.1122], ["Ga", 0.0, 0.0, 0.1122], ["Ga", 0.1667, 0.3333, 0.1122], ["Ga", 0.3333, 0.6667, 0.1122], ["Ga", 0.3333, 0.1667, 0.1122], ["Ga", 0.5, 0.5, 0.1122], ["Ga", 0.6667, 0.8333, 0.1122], ["Ga", 0.5, 0.0, 0.1122], ["Ga", 0.6667, 0.3333, 0.1122], ["Ga", 0.8333, 0.6667, 0.1122], ["Ga", 0.8333, 0.1667, 0.1122], ["N", 0.1667, 0.6667, 0.126], ["N", 0.3333, 1.0, 0.126], ["N", 0.1667, 0.1667, 0.126], ["N", 0.3333, 0.5, 0.126], ["N", 0.5, 0.8333, 0.126], ["N", 0.5, 0.3333, 0.126], ["N", 0.6667, 0.6667, 0.126], ["N", 0.8333, 1.0, 0.126], ["N", 0.6667, 0.1667, 0.126], ["N", 0.8333, 0.5, 0.126], ["N", 0.0, 0.8333, 0.126], ["N", 1.0, 0.3333, 0.126], ["Ga", 0.1667, 0.6667, 0.1683], ["Ga", 0.3333, 1.0, 0.1683], ["Ga", 0.1667, 0.1667, 0.1683], ["Ga", 0.3333, 0.5, 0.1683], ["Ga", 0.5, 0.8333, 0.1683], ["Ga", 0.5, 0.3333, 0.1683], ["Ga", 0.6667, 0.6667, 0.1683], ["Ga", 0.8333, 1.0, 0.1683], ["Ga", 0.6667, 0.1667, 0.1683], ["Ga", 0.8333, 0.5, 0.1683], ["Ga", 0.0, 0.8333, 0.1683], ["Ga", 1.0, 0.3333, 0.1683], ["N", 0.0, 0.5, 0.1821], ["N", 0.1667, 0.8333, 0.1821], ["N", 0.0, 0.0, 0.1821], ["N", 0.1667, 0.3333, 0.1821], ["N", 0.3333, 0.6667, 0.1821], ["N", 0.3333, 0.1667, 0.1821], ["N", 0.5, 0.5, 0.1821], ["N", 0.6667, 0.8333, 0.1821], ["N", 0.5, 0.0, 0.1821], ["N", 0.6667, 0.3333, 0.1821], ["N", 0.8333, 0.6667, 0.1821], ["N", 0.8333, 0.1667, 0.1821], ["Ga", 0.0, 0.5, 0.2244], ["Ga", 0.1667, 0.8333, 0.2244], ["Ga", 0.0, 0.0, 0.2244], ["Ga", 0.1667, 0.3333, 0.2244], ["Ga", 0.3333, 0.6667, 0.2244], ["Ga", 0.3333, 0.1667, 0.2244], ["Ga", 0.5, 0.5, 0.2244], ["Ga", 0.6667, 0.8333, 0.2244], ["Ga", 0.5, 0.0, 0.2244], ["Ga", 0.6667, 0.3333, 0.2244], ["Ga", 0.8333, 0.6667, 0.2244], ["Ga", 0.8333, 0.1667, 0.2244], ["N", 0.1667, 0.6667, 0.2382], ["N", 0.3333, 1.0, 0.2382], ["N", 0.1667, 0.1667, 0.2382], ["N", 0.3333, 0.5, 0.2382], ["N", 0.5, 0.8333, 0.2382], ["N", 0.5, 0.3333, 0.2382], ["N", 0.6667, 0.6667, 0.2382], ["N", 0.8333, 1.0, 0.2382], ["N", 0.6667, 0.1667, 0.2382], ["N", 0.8333, 0.5, 0.2382], ["N", 0.0, 0.8333, 0.2382], ["N", 1.0, 0.3333, 0.2382], ["H", 0.3333, 1.0, 0.2602], ["H", 0.1667, 0.1667, 0.2602], ["H", 0.3333, 0.5, 0.2602], ["H", 0.5, 0.8333, 0.2602], ["H", 0.6667, 0.6667, 0.2602], ["H", 0.6667, 0.1667, 0.2602], ["H", 0.8333, 0.5, 0.2602], ["H", 0.0, 0.8333, 0.2602], ["H", 1.0, 0.3333, 0.2602], ["O", 0.8794, 0.8764, 0.7564], ["O", 0.2129, 0.3751, 0.7684], ["B", 0.1026, 0.3986, 0.7744], ["La", 0.52, 0.1301, 0.6784], ["O", 0.9804, 0.7325, 0.7637], ["B", 0.2082, 0.199, 0.8127], ["O", 0.5296, 0.0295, 0.9574], ["La", 0.2779, 0.7212, 0.8652], ["O", 0.4855, 0.7925, 0.836], ["O", 0.099, 0.1877, 0.8293], ["O", 0.5775, 0.4887, 0.7812], ["La", 0.9694, 0.3496, 0.6787], ["O", 0.9801, 0.3305, 0.7581], ["O", 0.3608, 0.7062, 0.6434], ["O", 0.3436, 0.3001, 0.8209], ["O", 0.4607, 0.4534, 0.9646], ["O", 0.518, 0.5256, 0.6467], ["O", 0.4715, 0.9887, 0.781], ["O", 0.2127, 0.3127, 0.9617], ["La", 0.6414, 0.7672, 0.8664], ["O", 0.1677, 0.6352, 0.9111], ["O", 0.4892, 0.3927, 0.9069], ["O", 0.7497, 0.1708, 0.8423], ["O", 0.1626, 0.3586, 0.6488], ["O", 0.1956, 0.101, 0.793], ["B", 0.6383, 0.41, 0.79], ["O", 0.361, 0.9695, 0.8985], ["B", 0.9623, 0.8246, 0.7483], ["La", 0.3932, 0.0934, 0.8185], ["La", 0.7704, 0.7092, 0.7972], ["O", 0.2783, 0.6008, 0.9638], ["O", 0.5755, 0.7446, 0.7801], ["O", 0.5818, 0.3079, 0.7138], ["B", 0.6736, 0.1788, 0.865], ["O", 0.859, 0.654, 0.643], ["O", 0.5288, 0.955, 0.6438], ["O", 0.1038, 0.31, 0.8915], ["La", 0.0965, 0.4161, 0.9327], ["La", 0.0748, 0.6767, 0.805], ["O", 0.7839, 0.66, 0.8948], ["O", 0.0161, 0.5472, 0.8513], ["La", 0.6582, 0.9694, 0.8063], ["La", 0.7157, 0.212, 0.7471], ["O", 0.11, 0.7887, 0.6457], ["B", 0.9877, 0.6616, 0.6472], ["B", 0.8172, 0.4161, 0.9471], ["O", 0.5712, 0.2714, 0.7818], ["O", 0.845, 0.1799, 0.6437], ["La", 0.7561, 0.0223, 0.926], ["La", 0.7692, 0.5113, 0.8582], ["La", 0.0003, 0.9529, 0.8564], ["La", 0.624, 0.6212, 0.9314], ["La", 0.3956, 0.5511, 0.8069], ["La", 0.6227, 0.8015, 0.7337], ["La", 0.3213, 0.3428, 0.8724], ["La", 0.3472, 0.527, 0.6788], ["B", 0.4703, 0.8215, 0.6561], ["O", 0.0219, 0.8624, 0.7199], ["La", 0.4248, 0.3355, 0.7436], ["O", 0.6552, 0.8281, 0.959], ["B", 0.396, 0.8743, 0.7632], ["O", 0.9925, 0.5369, 0.6447], ["O", 0.5075, 0.541, 0.7144], ["O", 0.2278, 0.2017, 0.7195], ["O", 0.1129, 0.4755, 0.7987], ["O", 0.501, 0.7468, 0.9054], ["O", 0.9247, 0.6417, 0.6973], ["O", 0.4506, 0.8687, 0.7365], ["O", 0.248, 0.8671, 0.8316], ["O", 0.9475, 0.4858, 0.9615], ["O", 0.9248, 0.7371, 0.8335], ["B", 0.2529, 0.9821, 0.887], ["O", 0.7977, 0.7688, 0.6967], ["O", 0.8459, 0.9507, 0.8913], ["O", 0.1707, 0.8232, 0.9593], ["O", 0.2753, 0.101, 0.872], ["O", 0.2758, 0.511, 0.8503], ["O", 0.8218, 0.4246, 0.918], ["O", 0.9689, 0.9823, 0.645], ["O", 0.5925, 0.2419, 0.8616], ["O", 0.5282, 0.8041, 0.6805], ["O", 0.7354, 0.1658, 0.7004], ["La", 0.0248, 0.137, 0.7475], ["O", 0.6598, 0.3316, 0.648], ["La", 0.0156, 0.3429, 0.8465], ["La", 0.6717, 0.5101, 0.68], ["O", 0.3431, 0.1573, 0.6475], ["O", 0.2994, 0.9632, 0.6953], ["O", 0.5946, 0.5719, 0.8401], ["O", 0.7641, 0.4756, 0.8041], ["La", 0.3704, 0.805, 0.9374], ["B", 0.3431, 0.3238, 0.96], ["B", 0.9084, 0.7528, 0.7028], ["O", 0.3537, 0.2046, 0.9602], ["O", 0.6788, 0.1315, 0.8925], ["O", 0.9681, 0.1255, 0.6993], ["O", 0.8217, 0.6691, 0.9597], ["O", 0.1661, 0.545, 0.6995], ["La", 0.5313, 0.2095, 0.9179], ["O", 0.7962, 0.8966, 0.8273], ["La", 0.1914, 0.7525, 0.7172], ["O", 0.6904, 0.3452, 0.9611], ["La", 0.1576, 0.058, 0.6792], ["La", 0.9945, 0.6987, 0.9242], ["La", 0.7917, 0.9878, 0.6711], ["O", 0.1178, 0.8753, 0.8899], ["O", 0.2639, 0.7671, 0.7692], ["O", 0.7554, 0.0361, 0.7584], ["O", 0.8924, 0.1929, 0.959]]}, "definitions": "The barrier for holes is the channel's valence edge less the insulator's, and that for electrons is the insulator's conduction edge less the channel's. By our own rule, the glass's valence edge passes over one filled level for every 20 anions, which in oxides usually puts it 0.2 to 0.7 eV under the highest, and with nitrogen can put it further. Its conduction edge passes over up to as many empty levels that are spread over fewer than ten atoms.", "run_times": ["r²SCAN and HSE06 on the channel's crystal (4 atoms): 11 s on 16 vCPUs (Intel Xeon).", "melt, quench and vibrations of the glass with PET-MAD, 6 runs (100 atoms): 1,218 to 2,133 s each on 4 vCPUs (AMD EPYC, Intel Xeon).", "r²SCAN relaxation of the glass in the DFT code, 6 runs (100 atoms): 133 to 934 s each on 16 vCPUs (AMD EPYC, Intel Xeon).", "levels of the glass in the DFT code, once with HSE06 and twice with dielectric-dependent PBE0, 6 runs (100 atoms): 219 to 405 s each on 16 vCPUs (AMD EPYC, Intel Xeon).", "melt and quench of the insulator on the channel with PET-MAD, 10 runs (277 atoms): 961 to 1,580 s each on 16 vCPUs (AMD EPYC, Intel Xeon).", "r²SCAN relaxation of the stack in the DFT code, 10 runs (367 atoms): 563 to 1,688 s each on 16 vCPUs (Intel Xeon)."]}